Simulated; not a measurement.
{"formula": "C32H22F10N2O6", "space_group": "P-1", "property": "point defect", "of": {"defect": "O vacancy", "site": ["O", "2i", 0.2301, 0.2968, 0.808]}, "method": {"name": "HSE06 supercell at one k-point, with the atoms held where r²SCAN+rVV10 left them after a search in PBEsol, and corrected for its size", "program": "VASP 6.6.1, with our DFT code for the band gap and the permittivities, and pydefect 0.10.1 for the correction", "known_error": "Seven anion vacancies' levels were 0.5 eV from measured ones on average."}, "notes": ["The remaining notes are on the crystal's structure and ground state.", "In a crystal of molecules, the gap in r²SCAN+rVV10 was typically 35 to 45% narrower than by G₀W₀ in our tests."], "caution": "Some of these results are doubtful; see the notes after them.", "structure": {"cell": {"a": 6.754, "b": 8.223, "c": 13.273, "alpha": 91.39, "beta": 106.18, "gamma": 90.93}, "sites": [["C", "2i", 0.0173, 0.0225, 0.058], ["C", "2i", 0.1556, 0.247, 0.1858], ["C", "2i", 0.1639, 0.1621, 0.2767], ["C", "2i", 0.2057, 0.4133, 0.1925], ["C", "2i", 0.2201, 0.2439, 0.374], ["C", "2i", 0.2364, 0.1508, 0.4716], ["C", "2i", 0.2378, 0.4296, 0.8673], ["C", "2i", 0.2594, 0.4963, 0.2893], ["C", "2i", 0.2653, 0.4104, 0.3795], ["C", "2i", 0.2574, 0.5908, 0.71], ["C", "2i", 0.2859, 0.5798, 0.8182], ["C", "2i", 0.3129, 0.6747, 0.296], ["C", "2i", 0.2942, 0.7344, 0.6652], ["C", "2i", 0.3547, 0.7216, 0.8796], ["C", "2i", 0.3646, 0.8714, 0.7282], ["C", "2i", 0.3961, 0.8647, 0.8357], ["H", "2i", 0.1226, 0.2407, 0.0254], ["H", "2i", 0.1276, 0.0334, 0.272], ["H", "2i", 0.1474, 0.0365, 0.4544], ["H", "2i", 0.184, 0.2215, 0.5295], ["H", "2i", 0.1988, 0.4778, 0.1215], ["H", "2i", 0.1786, 0.207, 0.8428], ["H", "2i", 0.2481, 0.7323, 0.2212], ["H", "2i", 0.2567, 0.7367, 0.356], ["H", "2i", 0.3041, 0.4747, 0.4552], ["H", "2i", 0.3969, 0.1208, 0.5085], ["H", "2i", 0.48, 0.6947, 0.317], ["O", "2i", 0.0287, 0.0744, 0.8822], ["O", "2i", 0.207, 0.4294, 0.9535], ["O", "2i", 0.2301, 0.2968, 0.808], ["N", "2i", 0.1005, 0.1719, 0.085], ["F", "2i", 0.1888, 0.4654, 0.6436], ["F", "2i", 0.2607, 0.7415, 0.5616], ["F", "2i", 0.3851, 0.7245, 0.9829], ["F", "2i", 0.4016, 0.0092, 0.6864], ["F", "2i", 0.4688, 0.9965, 0.8954]], "relaxed_in": "r²SCAN+rVV10", "starting_structure": "a measured one from the Crystallography Open Database"}, "values": {"stable_charges": null, "transition_levels": null}, "ground_state": {"method": "r²SCAN+rVV10", "program": "our DFT code", "energy_above_hull_meV_per_atom": 299, "magnetic_order": "none"}, "notes_on_the_results": {"notes": ["Charges from +2 to −2 were calculated, in a supercell of 144 atoms whose images lie 10.6 Å apart. There, at one mean-value k-point, away from Γ, VASP relaxed nine defect structures with PBEsol, and then, with r²SCAN+rVV10, the best at each charge that the defect held. A relaxation stops, often at its first step in the second functional, once it is predicted to gain under 4 meV more in the first or 8 meV in the second, and that gain is counted. One that runs out of steps may have up to 50 meV left. The size correction (after Kumagai and Oba) uses a static permittivity of 2.4 to 3.6 by axis. Of two sites it is on the one that is lowest at a charge of 0, by 1.85 eV in PBEsol. Its other charges were started only there, and on another site its levels may differ.", "VASP then ran HSE06 on two of the defect's structures and on the perfect cell, with the atoms held. Those are the states that were stable in r²SCAN or might become so, and the hybrid hasn't tested any other charge. The valence-band top is the perfect cell's highest level, moved by r²SCAN's step from its k-point to the true top, and the gap of 3.5 eV is HSE06's by our DFT code.", "Its levels in HSE06 aren't settled, since not every run finished soundly.", "Counting from the valence-band top, the study from r²SCAN+rVV10's energies, in the same gap, has no level in the gap.", "These further numbers aren't settled. HSE06 has only a state at a charge of 0, and so no level.", "The remaining notes are on the crystal's structure and ground state.", "Its volume ends 6% smaller than in the measured structure from which it began. The calculation leaves out thermal and zero-point expansion."]}, "run_times": {"this_property": ["Our DFT code, r²SCAN single point, 2 runs (72 atoms): 9 s (18 k-points) and 39 s (72 k-points) on 16 vCPUs (Intel Xeon).", "Our DFT code, r²SCAN single point with band energies, 4 runs (72 atoms): from 25 s (18 k-points, bands at 45 k-points) to 77 s (18 k-points, bands at 95 k-points) on 16 vCPUs (Intel Xeon), summing to 3.1 min.", "Our DFT code, HSE06 single point with band energies (72 atoms, 12 k-points, bands at 2 k-points): 4.4 min on 32 vCPUs (Intel Xeon).", "Our DFT code, r²SCAN DFPT Γ-point phonons, permittivity and Born charges with their ground state (72 atoms, 24 k-points, further k-points of its own for the field's response): 5.8 min on 16 vCPUs (Intel Xeon).", "pydefect, finite-size charge corrections, 7 runs: 2 to 3 s each on 4 vCPUs (AMD EPYC), summing to 16 s.", "Its runs, timed or not, include those on the perfect crystal, and the semilocal search for the defect's structures."]}}